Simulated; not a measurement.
{"formula": "Ta2Si", "space_group": "I4/mcm", "property": "dilute substitutional solute", "of": {"solute": "As"}, "method": {"name": "r²SCAN supercell, relaxed in a fixed cell and corrected for its strain", "program": "dft", "known_error": "In pure non-magnetic metals, plain r²SCAN missed 22 measured heats of solution by 0.13 eV on average and up to 0.5, 32 changes of volume by 0.6 Å³ and up to 3.8, with transition metals' the worst, and 18 bindings with a vacancy by 0.07 eV and up to 0.2, and all three heats at saturation were 0.3 to 0.7 eV too high; no compound was checked."}, "notes": ["One atom of As took the place of one of Si or Ta in a supercell of 48 atoms that repeats every 10.1 Å, and the atoms were relaxed in the fixed cell. Each of two unlike sites was calculated.", "The values leave out spin–orbit coupling."], "caution": "Some of these results are doubtful; see the notes after them.", "structure": {"cell": {"a": 6.169, "c": 5.048}, "sites": [["Ta", "8h", 0.1636, 0.6636, 0], ["Si", "4a", 0, 0, 0.25]], "relaxed_in": "r²SCAN", "starting_structure": "a calculated one from the Materials Project"}, "values": {"replaces": "Si", "heat_of_solution_from_its_element_eV": -0.71, "chemical_potential_of_the_replaced_atom_for_that_heat_from_its_element_eV": -1.64, "heat_of_solution_at_saturation_eV": 0.55, "change_of_volume_Å3_per_solute_atom": 1.8}, "ground_state": {"method": "r²SCAN", "program": "dft", "energy_above_hull_meV_per_atom": 0, "magnetic_order": "none"}, "notes_on_the_results": {"notes": ["Its heat of solution on Si is −0.71 eV, counted from black As (space group Cmce, not its usual form), so dissolving it gives off heat. That is for the growth of the host that favours the solute most, with a chemical potential, counted from the element at 0 K, of −1.64 eV for Si, in equilibrium with solid Ta₃Si from the Materials Project. The heat would be 2.72 eV on Ta, in the growth that favours each. So those differences needn't be site preferences. The As prefers the site of Si to that of Ta by 3.49 eV where the host is grown poorest in Si, and the site of Si to that of Ta by 3.33 eV where it is poorest in Ta. At saturation the heat on Si is 0.55 eV, with chemical potentials, counted from the elements at 0 K, of −1.16 eV for As and −1.54 eV for Si, in equilibrium with solid Ta₅Si₃ from the Materials Project and solid Ta₃As from the Materials Project. The higher the heat at saturation, the less dissolves.", "With the As on Si, relaxing moves the nearest atoms: 2 Si by 0.06 Å outwards; 8 Ta by 0.02 Å outwards. The As stays on the site, and as nearest neighbours has 2 Si at 2.58 Å and 8 Ta at 2.65 Å. By the cell's stress and the host's bulk modulus, each atom of As would swell the crystal by 1.8 Å³, or 11% of a mean atom's volume. This state has no moments, and no run started with one on the solute.", "On Ta the As would change the volume by +2.6 Å³, ends 0.70 Å off the site, and has 4 Ta at 2.51 to 2.71 Å and 2 Si at 2.61 Å.", "No site between the atoms was calculated. Each cell was relaxed again after the As had been pushed 0.3 Å off its place, so that no symmetry could hold it. That lowered the cell's energy by 0.16 eV for the lone As on Ta, and the results above are for that form. A lower form may still have been missed. Zero-point motion and the entropy of vibrations are left out.", "The remaining notes are on the crystal's structure and ground state.", "Spin–orbit coupling takes the ground state's density of states at the Fermi level from 0.47 to 0.37 per eV per atom."]}, "run_times": {"this_property": ["Choice of a supercell: 4 s on 16 vCPUs (AMD EPYC).", "r²SCAN single point, 3 runs (6 atoms, 1,536 k-points): 10 to 14 s each on 4 vCPUs (AMD EPYC), summing to 37 s.", "r²SCAN single point, 6 runs (48 atoms): from 34 s (3×3×3 k-mesh, spin-polarised) to 2.9 min (192 k-points) on 16 vCPUs (AMD EPYC), summing to 7.7 min.", "r²SCAN relaxation in a fixed cell, 7 runs (48 atoms, 3×3×3 k-mesh): from 20 s (3 steps) to 67 s (7 steps) on 16 vCPUs (AMD EPYC), summing to 4.7 min.", "Together these used 3.4 vCPU-hours.", "Its runs, timed or not, include those on the perfect crystal, but not any shared ones behind its elements' energies and its competing phases."]}}